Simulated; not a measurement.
{"formula": "FeZr6Br14", "space_group": "Cmce", "property": "band gap", "method": {"name": "HSE06, without phonons or spin–orbit coupling, but for the values that name the coupling", "program": "dft", "known_error": "In our tests on eight compounds of Cr, Fe, Co or Ni without moments, HSE06's gap was always wider than the measured one, by 0.5 to 2.3 eV, about as much as it lay above plain r²SCAN's."}, "notes": ["If this gap lies between the filled and the empty d levels of Fe, HSE06 may overstate it, since in pyrite it sets such levels over 1 eV farther apart than GW does (Zhang and Jiang, 2021, Front. Chem. 9, 747972).", "Coordinates of k are in the reciprocal axes of the conventional cell."], "structure": {"cell": {"a": 14.995, "b": 13.415, "c": 12.249}, "sites": [["Fe", "4a", 0, 0, 0], ["Zr", "8f", 0, 0.1497, 0.1089], ["Zr", "16g", 0.1175, 0.0707, 0.883], ["Br", "8d", 0.2543, 0, 0], ["Br", "8e", 0.25, 0.3434, 0.25], ["Br", "8f", 0, 0.1556, 0.7353], ["Br", "16g", 0.125, 0.0889, 0.2507], ["Br", "16g", 0.1249, 0.2456, 0.9916]], "relaxed_in": "r²SCAN+rVV10", "starting_structure": "a calculated one from the Materials Cloud three-dimensional crystals database, as copied in the data set Massive Atomic Diversity"}, "values": {"band_gap_eV": 2.12, "gap_type": "indirect", "valence_top_at": "Γ", "conduction_bottom_at": "zone-boundary point k = (1, 0, 0)", "least_direct_gap_eV": 2.2, "least_direct_gap_at": "zone-boundary point k = (1, 0, 0)", "band_gap_with_spin_orbit_eV": 2.12}, "ground_state": {"method": "r²SCAN+rVV10", "program": "dft", "energy_above_hull_meV_per_atom": 0, "band_gap_eV": 1.57, "magnetic_order": "none"}, "notes_on_the_results": {"notes": ["Spin–orbit coupling doesn't change the gap in r²SCAN on this structure, and so is taken not to change HSE06's."]}, "run_times": {"this_property": ["HSE06 single point with band energies (42 atoms, 4 k-points, bands at 5 k-points): 37 s on 32 vCPUs (AMD EPYC).", "r²SCAN single point (42 atoms, 8 k-points): 21 s on 4 vCPUs (AMD EPYC).", "r²SCAN single point (42 atoms, 32 k-points): 20 s on 16 vCPUs (AMD EPYC).", "r²SCAN single point with band energies, 3 runs (42 atoms, 8 k-points): from 20 s (bands at 19 k-points) to 29 s (bands at 20 k-points) on 16 vCPUs (AMD EPYC), summing to 74 s.", "r²SCAN+SOC single point with band energies (42 atoms, 8 k-points, with a search for the band edges over many further k-points): 70 s on 16 vCPUs (AMD EPYC).", "Together these used 65 vCPU-minutes.", "Of these, the runs added for a study of the band edges with spin–orbit coupling (methods run: r²SCAN, r²SCAN+SOC) used 45 vCPU-minutes.", "A calculation may also rest on runs that weren't added for it."]}}